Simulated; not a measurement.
{"material": "Pm-3m SrMg(100) on P6₃mc MoN(10-10)", "family": "joints between two conductors", "design": {"substrate": "MoN", "film": "SrMg", "fit": 1}, "method": "One abrupt interface between two stoichiometric slabs in vacuum, at 0 K, with the film strained to the substrate. Indices are on the axes of each space group's standard setting. Each crystal was relaxed beforehand in r²SCAN+rVV10 in VASP. The learned potential PET-MAD ranked its faces and endings, and with D3 chose the arrangement, and but for magnetic metals and some other magnets set the film's thinning and inner displacements and each slab's far face, which DFT holds as they are. r²SCAN+rVV10 in our DFT code (PAW, 480 eV, dipole correction) relaxed up to 6 Å on each side of the interface, and the same atoms of each slab alone, for up to three pairs of endings. The values are those of the pair with the highest work of separation less the cost of its two cuts, which is the potential's less what the bare slabs gain in DFT.", "check_against_measurements": {"summary": "The works were compared with published values for 30 pairs. The 6 pairs of solid elements, whose values rest on estimated surface energies, were 0.27 J/m² off (root mean square), but the 24 of a metal on a carbide, nitride or boride, mostly measured as liquid drops and then raised by 28% (the median by which the solid metals' calculated surface energies exceed their liquids' measured surface tensions), were 1.3 J/m² too high on average, and their differences hardly beat predicting none (1.15 against 1.26 J/m²). The work functions of 41 faces, nearly all of elements, were 0.31 eV off, and 0.11 eV too low on average. Works between other compounds, and the distance, are unchecked. About a fifth of the library was added after this comparison: most of its magnets, ordered alloys and semimetals, every crystal of over 24 atoms, and those with Pr, Nd or a noble gas.", "properties": {"work of separation": {"bar": "missed, with an error in a change of 1.18 J/m², against a bar of 0.45 and 1.44 for predicting no change", "least_change_taken_as_resolved": "1.45 J/m²"}, "contact potential": {"bar": "missed, with an error in a change of 0.41 eV, against a bar of 0.30 and 0.82 for predicting no change", "least_change_taken_as_resolved": "0.45 eV"}}}, "warnings": ["Nothing tests how far the two crystals would react in time, or whether this interface could be grown. Other faces, endings or oxygen contents can give very different values."], "caution": "Some of these results are doubtful; see the notes after them.", "substrate": {"formula": "MoN", "space_group": "P6_3mc", "lattice_lengths_A": [5.733, 5.733, 5.637], "face": "(10-10)", "cells_in_the_ending": 1, "outer_planes_before_relaxing": "N₂, Mo₄ at 0.8 Å, N₂ at 1.7 Å, N₂ at 2.5 Å", "on_the_relaxed_bare_face": "each element's outermost atom lies at a depth of 0.0 Å for N and 0.8 Å for Mo", "bare_work_function_eV": 4.41}, "film": {"formula": "SrMg", "space_group": "Pm-3m", "lattice_lengths_A": [4.179, 4.179, 4.179], "face": "(100)", "cells_in_the_ending": 1, "outer_planes_before_relaxing": "Mg, Sr at 2.1 Å", "on_the_relaxed_bare_face": "each element's outermost atom lies at a depth of 0.0 Å for Mg and 2.2 Å for Sr", "note": "The lattice lengths are the unstrained crystal's, and the bare levels the strained film's.", "bare_work_function_eV": 3.35}, "fit": "2 cells of SrMg(100) on 1 of MoN(10-10), with [01-1] along [0001], in 32.3 Å² and 60 atoms; the film is strained by −3.0% and −4.6% in the plane and +4.9% along its normal", "values": {"work_of_separation_J_per_m2": 2.17, "shortest_distance_across_A": 2.16, "contact_potential_eV": -1.06}, "standard_errors": {}, "definitions": {"work_of_separation_J_per_m2": "The energy to part the interface into two relaxed slabs, with the film still strained.", "shortest_distance_across_A": "The shortest distance between an atom of the substrate and one of the film.", "contact_potential_eV": "The film's work function less the substrate's, on the bare faces that join."}, "search": ["the learned potential PET-MAD, with D3's dispersion, relaxed 32 placings of 4 pairs of endings, and has a work of separation of 2.25 J/m² for this one", "MoN ends, before relaxing and in one cell of its face, in N₂, Mo₄ at 0.8 Å, N₂ at 1.7 Å, N₂ at 2.5 Å", "SrMg ends, before relaxing and in one cell of its face, in Mg, Sr at 2.1 Å"], "other_endings": ["in the same DFT with MoN ending in another arrangement of the same planes, which ranks 0.00 J/m² behind: contact potential −1.05 eV and work of separation 2.17 J/m², with a bare work function of 4.40 eV for MoN and Mg–N nearest across (its joined cell's furthest atom, of Mg, moved 1.13 Å; less sure, for a slab that may have changed form)", "in the same DFT with SrMg ending in Sr, Mg at 2.1 Å, which ranks 0.25 J/m² behind: contact potential −1.67 eV and work of separation 1.92 J/m², with a bare work function of 2.74 eV for SrMg and Sr–N nearest across (its joined cell's furthest atom, of Sr, moved 0.26 Å)", "another pair of endings ties with the first, in this ranking or in the potential's alone, so its values could have come first"], "bonding": "shortest distance across 2.16 Å (Mg–N, the film's atom first); contacts within 1.17 times their covalent radii and 0.7 Å of both atoms' shortest: Mg–N 6.2 per nm² at 2.16–2.17 Å, Sr–N 6.2 per nm² at 2.72 Å, Mg–Mo 12.4 per nm² at 2.74–2.76 Å", "structure": {"cell_A": [[5.637, 0.0, 0.0], [0.0, 5.733, 0.0], [0.0, 0.0, 38.4]], "symbols": "N N Mo Mo Mo Mo N N N N Mo Mo Mo Mo N N N N Mo Mo Mo Mo N N N N Mo Mo Mo Mo N N N N Mo Mo Mo Mo N N N N Mo Mo Mo Mo N N Sr Mg Sr Mg Sr Mg Sr Mg Sr Mg Sr Mg", "substrate_atoms": 48, "positions_from_the_learned_potential_A": [[4.21, 1.42, 6.67], [4.21, 4.3, 6.67], [2.94, 5.73, 7.37], [2.89, 2.86, 7.46], [5.54, 2.87, 7.4], [5.58, 5.73, 7.46], [1.4, 1.43, 7.89], [1.41, 4.3, 7.88], [4.28, 2.86, 8.99], [4.15, 5.73, 8.97], [0.03, 4.37, 9.71], [0.03, 1.35, 9.71], [2.78, 1.51, 9.77], [2.79, 4.21, 9.77], [1.3, 2.86, 10.58], [1.45, 5.73, 10.58], [4.26, 4.3, 11.4], [4.26, 1.43, 11.4], [2.83, 2.87, 12.12], [2.79, 0.0, 12.25], [5.61, 0.0, 12.25], [0.01, 2.87, 12.38], [1.46, 4.3, 13.08], [1.46, 1.43, 13.08], [4.27, 5.73, 13.9], [4.1, 2.87, 13.91], [0.01, 1.55, 14.67], [0.01, 4.18, 14.67], [2.83, 4.42, 14.8], [2.83, 1.32, 14.8], [1.28, 0.0, 15.55], [1.49, 2.87, 15.57], [4.31, 1.42, 16.38], [4.22, 4.28, 16.38], [2.81, 0.05, 17.11], [2.87, 2.78, 17.28], [0.02, 2.94, 17.18], [5.61, 5.65, 17.31], [1.38, 1.42, 18.01], [1.49, 4.3, 18.01], [4.34, 2.8, 18.9], [4.11, 5.67, 18.87], [0.04, 4.4, 19.61], [0.03, 1.19, 19.62], [2.78, 1.56, 19.65], [2.8, 4.05, 19.67], [1.2, 2.8, 20.54], [1.6, 5.67, 20.54], [5.63, 5.66, 31.73], [5.63, 2.79, 29.56], [5.63, 5.67, 27.37], [5.23, 2.8, 25.0], [0.52, 5.67, 22.98], [4.92, 2.8, 21.72], [2.81, 2.79, 31.73], [2.81, 5.66, 29.56], [2.81, 2.8, 27.37], [3.21, 5.67, 25.0], [2.29, 2.8, 23.0], [3.52, 5.68, 21.74]], "relaxed_positions_A": [[4.21, 1.42, 6.67], [4.21, 4.3, 6.67], [2.94, 5.73, 7.37], [2.89, 2.86, 7.46], [5.54, 2.87, 7.4], [5.58, 5.73, 7.46], [1.4, 1.43, 7.89], [1.41, 4.3, 7.88], [4.28, 2.86, 8.99], [4.15, 5.73, 8.97], [0.03, 4.37, 9.71], [0.03, 1.35, 9.71], [2.78, 1.51, 9.77], [2.79, 4.21, 9.77], [1.3, 2.86, 10.58], [1.45, 5.73, 10.58], [4.26, 4.3, 11.4], [4.26, 1.43, 11.4], [2.83, 2.87, 12.12], [2.79, 0.0, 12.25], [5.61, 0.0, 12.25], [0.01, 2.87, 12.38], [1.46, 4.3, 13.08], [1.46, 1.43, 13.08], [4.27, 5.73, 13.9], [4.1, 2.87, 13.91], [0.01, 1.55, 14.67], [0.01, 4.18, 14.67], [2.83, 4.42, 14.8], [2.83, 1.32, 14.8], [1.28, 0.0, 15.57], [1.47, 2.87, 15.56], [4.27, 1.44, 16.38], [4.27, 4.3, 16.38], [2.84, 0.0, 17.11], [2.8, 2.87, 17.23], [-0.02, 2.87, 17.21], [5.63, 5.73, 17.33], [1.43, 1.43, 18.04], [1.44, 4.31, 18.04], [4.3, 2.86, 18.89], [4.11, 5.73, 18.88], [0.01, 4.46, 19.59], [0.01, 1.27, 19.59], [2.78, 1.63, 19.66], [2.78, 4.1, 19.66], [1.18, 2.86, 20.58], [1.58, 5.73, 20.56], [5.6, 5.72, 31.75], [5.6, 2.86, 29.58], [5.6, 5.73, 27.39], [5.24, 2.86, 25.04], [0.42, 5.73, 23.03], [5.0, 2.86, 21.75], [2.78, 2.86, 31.75], [2.78, 5.72, 29.58], [2.78, 2.86, 27.39], [3.14, 5.73, 25.04], [2.33, 2.86, 23.05], [3.38, 5.73, 21.78]], "largest_force_eV_per_A": 0.069}, "notes_on_the_results": {"warnings": ["In the joined cell, through much of the slab of SrMg, some distances between neighbours have changed by about 0.4 Å beyond any strain, so it may no longer have the structure that is named."]}, "run_times": ["structure search with the learned potential PET-MAD and D3 (60 atoms): 182 s on 16 vCPUs (Intel Xeon).", "r²SCAN+rVV10 relaxation of a slab in our DFT code, 4 runs (12 to 60 atoms): 24 to 1,018 s each on 16 vCPUs (AMD EPYC, Intel Xeon).", "r²SCAN+rVV10 single point of a slab in our DFT code, 4 runs (12 to 60 atoms): 26 to 428 s each on 16 vCPUs (Intel Xeon).", "r²SCAN+rVV10 relaxation of a slab in our DFT code, 3 runs (48 to 60 atoms): 197 to 351 s each on 16 vCPUs (Intel Xeon).", "r²SCAN+rVV10 single point of a slab in our DFT code, 3 runs (48 to 60 atoms): 50 to 162 s each on 16 vCPUs (Intel Xeon)."]}